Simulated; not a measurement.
{"formula": "La2Pd4GaGe3", "space_group": "P-4m2", "property": "optical response and colour of a metal", "method": {"name": "r²SCAN", "program": "dft", "known_error": "In our tests on 21 metals, its reflectance near 633 nm missed the measured one by 4 percentage points in the median, but by 19 to 28 in copper, TiN and AuAl₂, and in an earlier test by 38 in VN."}, "notes": ["The spectrum is that of independent particles, without local fields or spin–orbit coupling. The free electrons' damping isn't calculated, but taken as 0.1 eV. The transitions between bands are smeared by 0.1 eV, and their lifetimes, which would smooth peaks and dips, are left out.", "A reflectance is a flat surface's at normal incidence, and the colour is that of its mirror reflection in daylight. They and ε are means over polarisations. The film is free-standing and has that mean ε, and the sunlight is AM1.5G. The sphere is far smaller than the wavelength, and a value for a range is a mean over photon energy.", "r²SCAN misplaces the f levels of La, so the transitions from or to them are unreliable.", "The lowest plasmon is taken as the first energy at which ε₁ rises through zero with an ε₂ under 2, or under 5 if that zero is sharp. The strongest peak of energy loss can lie far higher. Over 8 eV ε₁ often grazes zero, so the plasmon can be many eV wide, and another zero could have counted. Its energy hasn't been tested against measurement."], "structure": {"cell": {"a": 4.374, "c": 10.17}, "sites": [["La", "2g", 0, 0.5, 0.2517], ["Pd", "1a", 0, 0, 0], ["Pd", "1b", 0.5, 0.5, 0], ["Pd", "2g", 0, 0.5, 0.6271], ["Ga", "1c", 0.5, 0.5, 0.5], ["Ge", "1d", 0, 0, 0.5], ["Ge", "2g", 0, 0.5, 0.8722]], "relaxed_in": "r²SCAN", "starting_structure": "a calculated one from the Alexandria database"}, "values": {"unscreened_plasma_energy_of_free_electrons_eV": 4.29, "least_unscreened_plasma_energy_over_polarisations_eV": 3.07, "polarisation_of_plasmon_and_onset": "across c", "lowest_plasmon_eV": 13.01, "interband_onset_eV": null, "reflectance_percent": {"450 nm": 40, "550 nm": 49, "633 nm": 57, "650 nm": 57}, "permittivity_at_633_nm": {"ε1": -4.7, "ε2": 13}, "interband_ε2": {"0.5 eV": 87, "0.75 eV": 49, "1 eV": 27, "1.25 eV": 19, "1.5 eV": 16, "2 eV": 12, "3 eV": 6.9, "5 eV": 7.8}, "plasmonic_quality_−ε1/ε2_at_633_nm": 0.38, "colour_CIELAB": {"L*": 76, "a*": 1, "b*": 11, "C*": 11}, "sunlight_absorbed_by_an_opaque_piece_percent": 39, "daylight_through_a_10_nm_film_percent": 38, "width_of_hyperbolic_range_eV": 0.0, "absorption_of_a_small_sphere_in_water_um2_per_um3": {"400 to 700 nm": 26, "700 to 1350 nm": 6.4}, "mean_interband_ε2_from_800_to_2500_nm": 35}, "ground_state": {"method": "r²SCAN", "program": "dft", "energy_above_hull_meV_per_atom": 0, "magnetic_order": "none"}, "notes_on_the_results": {"notes": ["The free electrons' plasma energy is 4.29 eV (4.8 across c and 3.1 along c). The plasmon is given for light polarised across c, where the crystal conducts best. That polarisation's ε₁ first rises through zero at 3.01 eV, but with an ε₂ of 6.6 that is too damped to count as a plasmon. The lowest zero that is sharp, or has little loss, is the plasmon at 13.01 eV.", "Up to 8 eV, the mean ε₂ of the transitions between bands has a local peak of 9.6 at 4.0 eV. For light polarised across c, the ε₂ of the transitions between bands is already over 1 at 0.3 eV, the lowest energy that is looked at, so no onset is given. A clear window, in which it stays under 1 just above the plasmon, is looked for only where the plasmon lies under 5 eV.", "At 633 nm, depending on the polarisation, it reflects 55% across c and 62% along c, a contrast of 7 points.", "Between 0.5 and 5 eV, a small sphere of it in water absorbs with its most prominent peak at 2.80 eV, where its cross-section for each volume is 35 μm² per μm³ and ε is −1.9 + 7.0i for the polarisation that absorbs most. By 5 eV that cross-section has risen further, to 57. The sphere's plasmon needs ε₁ near −3.5 and a small ε₂.", "From 4.99 eV to 6.15 eV, ε₁ is negative for one polarisation and positive for another, and that is the widest of several such stretches. But to count as hyperbolic it has to be larger in size than ε₂ in both, and no such range is 0.05 eV wide. Within that stretch it comes nearest at 5.56 eV, where ε is 1.0 + 6.2i across c and −1.2 + 7.1i along c."]}, "run_times": {"this_property": ["r²SCAN single point with independent-particle optics (10 atoms, 294 k-points, 147-point k-mesh for the optics, 179 bands, k·p interpolation between the k-points): 2.4 min on 4 vCPUs (AMD EPYC)."]}}